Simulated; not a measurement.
{"formula": "Sr2SnBiP", "space_group": "P2_1/m", "property": "Seebeck coefficient against doping and temperature", "of": {"carriers": "electrons"}, "method": {"name": "Boltzmann equation at a constant relaxation time, on HSE06's bands with spin–orbit coupling, as our own script fitted them to its levels and r²SCAN's", "program": "The DFT code and BoltzTraP2 26.3.1", "known_error": "In our tests on 16 doped crystals with gaps under 1 eV in r²SCAN, it missed 66 measured coefficients by 20 μV/K in the median, and nine in ten by under 70. Our checks add no k-points between the lines that a note describes, so a value can occasionally be off by several times what they show, above all where many bands cross near an edge, as in a supercell."}, "notes": ["The undoped values hang on the gap, and the coefficient above all on the assumption that electrons and holes have the same relaxation time. At 300 K they hold only for a perfect crystal, since a real one's defects can outnumber so few carriers.", "Each mass is that of one parabolic band with as many electrons and the same conductivity or Seebeck coefficient. Those are of the electrons alone, and count the undoped crystal's own among them.", "The values without an axis are for grains of all orientations side by side. In so low a symmetry the axes are the conductivity's principal ones, which are found anew at each doping and temperature.", "While one sign of carrier conducts, the coefficient depends on how the relaxation time changes with energy, and not on its length. The second set of values has scattering in proportion to the density of states, which in doped crystals missed measurements by more, nearly always falling short, and sometimes had the wrong sign.", "Doping only moves the Fermi level in the static crystal's bands, which is crude at 10²¹ per cm³. Phonon drag and polarons are left out, and whether the crystal can be so doped or so heated isn't calculated.", "The remaining notes are on the crystal's structure and ground state.", "The ground state's two gaps alone don't show whether spin–orbit coupling has inverted the bands.", "Without spin–orbit coupling, the gap in r²SCAN+rVV10 of a compound of Pb, Bi or Po can be far wider than the real one, as it is in PbTe and Bi₂Te₃.", "With spin–orbit coupling a gap in r²SCAN+rVV10 is usually too narrow, unless the bands are inverted, so it needn't be nearer the real one than the gap without."], "caution": "Some of these results are doubtful; see the notes after them.", "values": {"net_doping_per_cm3": [1e+18, 1e+19, 1e+20, 1e+21], "seebeck_coefficient_microvolt_per_K": {"300 K": [-301, -128, -35, null], "600 K": [-353, -206, -79, null], "900 K": [-237, -250, -130, null]}, "seebeck_coefficient_with_scattering_by_density_of_states_microvolt_per_K": {"300 K": [-254, -88, -9, null], "600 K": [-323, -153, -17, null], "900 K": [-263, -192, -40, null]}, "seebeck_coefficient_by_axis_microvolt_per_K": {"best conducting": {"300 K": [-302, -128, -36, null], "600 K": [-358, -207, -79, null], "900 K": [-254, -253, -129, null]}, "second": {"300 K": [-300, -126, -31, null], "600 K": [-356, -202, -76, null], "900 K": [-240, -248, -132, null]}, "third": {"300 K": [-304, -130, -35, null], "600 K": [-304, -209, -84, null], "900 K": [-104, -229, -140, null]}}, "conductivity_over_relaxation_time_1e18_per_ohm_m_s": {"300 K": [0.18, 1.7, 13, null], "600 K": [0.19, 1.6, 12, null], "900 K": [0.61, 1.5, 11, null]}, "conductivity_over_relaxation_time_by_axis_1e18_per_ohm_m_s": {"best conducting": {"300 K": [0.35, 3.4, 27, null], "600 K": [0.38, 3.2, 25, null], "900 K": [1.2, 3.1, 22, null]}, "second": {"300 K": [0.14, 1.3, 9.5, null], "600 K": [0.15, 1.2, 8.8, null], "900 K": [0.46, 1.1, 7.7, null]}, "third": {"300 K": [0.035, 0.34, 2.8, null], "600 K": [0.041, 0.32, 2.7, null], "900 K": [0.16, 0.33, 2.3, null]}}, "undoped_seebeck_coefficient_microvolt_per_K": {"300 K": -402, "600 K": -274, "900 K": -217}, "undoped_seebeck_coefficient_with_scattering_by_density_of_states_microvolt_per_K": {"300 K": -648, "600 K": -377, "900 K": -270}, "undoped_seebeck_coefficient_by_axis_microvolt_per_K": {"best conducting": {"300 K": -404, "600 K": -294, "900 K": -237}, "second": {"300 K": -503, "600 K": -296, "900 K": -218}, "third": {"300 K": -102, "600 K": -70, "900 K": -68}}, "undoped_conductivity_over_relaxation_time_1e18_per_ohm_m_s": {"300 K": 0.00055, "600 K": 0.081, "900 K": 0.55}, "undoped_conductivity_over_relaxation_time_by_axis_1e18_per_ohm_m_s": {"best conducting": {"300 K": 0.0011, "600 K": 0.16, "900 K": 1.1}, "second": {"300 K": 0.0004, "600 K": 0.061, "900 K": 0.41}, "third": {"300 K": 0.00014, "600 K": 0.022, "900 K": 0.15}}, "undoped_carriers_of_each_sign_per_cm3": {"300 K": 2400000000000000.0, "600 K": 4.1e+17, "900 K": 3.3e+18}, "fermi_level_above_the_conduction_band_bottom_eV": {"300 K": [-0.02, 0.06, 0.3, null], "600 K": [-0.1, 0.03, 0.28, null], "900 K": [-0.11, -0.02, 0.23, null]}, "conductivity_mass_in_electron_masses": {"300 K": [0.16, 0.17, 0.21, null], "600 K": [0.17, 0.18, 0.23, null], "900 K": [0.2, 0.21, 0.27, null]}, "seebeck_mass_in_electron_masses": {"300 K": [0.22, 0.23, 0.25, null], "600 K": [0.23, 0.23, 0.29, null], "900 K": [0.26, 0.27, 0.36, null]}, "highest_power_factor_over_relaxation_time_1e10_W_per_m_K2_s": {"300 K": 6.2, "600 K": 21, "900 K": 33}, "doping_at_that_power_factor_per_cm3": {"300 K": 4e+20, "600 K": 6e+20, "900 K": 8e+20}, "seebeck_coefficient_at_that_power_factor_microvolt_per_K": {"300 K": -43, "600 K": -76, "900 K": -92}, "with_a_coefficient_of_at_least_100_microvolt_per_K": {"highest_power_factor_over_relaxation_time_1e10_W_per_m_K2_s": {"300 K": 2.7, "600 K": 7.6, "900 K": 31}, "doping_at_that_power_factor_per_cm3": {"300 K": 9e+18, "600 K": 3e+19, "900 K": 5e+20}, "seebeck_coefficient_at_that_power_factor_microvolt_per_K": {"300 K": -135, "600 K": -130, "900 K": -100}}, "gap_of_these_bands_eV": 0.4}, "structure": {"cell": {"a": 7.124, "b": 4.492, "c": 10.996, "beta": 105.62}, "sites": [["Sr", "2e", 0.1285, 0.25, 0.3648], ["Sr", "2e", 0.7746, 0.25, 0.0107], ["Sn", "2e", 0.3424, 0.25, 0.7804], ["Bi", "2e", 0.6381, 0.25, 0.3923], ["P", "2e", 0.0013, 0.25, 0.8238]], "relaxed_in": "r²SCAN+rVV10", "starting_structure": "a calculated one from the Alexandria database"}, "ground_state": {"method": "r²SCAN+rVV10", "program": "dft", "energy_above_hull_meV_per_atom": 54, "magnetic_order": "none"}, "notes_on_the_results": {"notes": ["The bands are r²SCAN's, corrected by a fit to HSE06's own levels at 38 k-points. Near the edges the fit misses a point that is left out of it by about 2 meV, on average.", "The bands have a gap of 0.40 eV, against a gap of 0.30 eV in r²SCAN with spin–orbit coupling. HSE06 was made self-consistent on a thin k-mesh, which can widen a narrow gap by about 0.05 eV.", "Within 0.3 eV of their bottom, the conduction bands have minima at the zone-boundary point k = (0.5, 0, 0) (one valley). Here k is in the reciprocal axes of the conventional cell. Valleys with a barrier of under 15 meV between them count as one. Where two bands cross, the interpolation can make the crossing look like a valley.", "The sums count the calculated bands' states within 1.2 eV of the band edges, with BoltzTraP2's limit on the Fermi function's argument (fd._FD_XMAX) set to 60. For the second set, our script finds the mean squared velocity at each energy in bins of 0.005 meV, on up to eight randomly shifted k-meshes.", "BoltzTraP2 interpolated the bands from 662 k-points that symmetry leaves distinct, and misses further points near the edges by about 1 meV. The crystal's lattice planes lie up to 10.6 Å apart, so each k-point near a band edge was put on a line of 12 across the zone, at right angles to those planes. As a check, the sums were repeated with lines of half as many, and with a Fourier series that is smoother from one line to the next, each time with other random shifts. That changes the given tables of Seebeck coefficients and conductivities by 2% or less, with a coefficient's size taken as at least 86 μV/K and at most 500.", "The undoped crystal's own electrons and holes change the coefficient by 10 μV/K or more up to 10¹⁸ per cm³ at 600 K and up to 10¹⁹ at 900 K, and the second set's often at heavier doping and lower temperature too. Those values hang on the gap, and on giving electrons and holes the same relaxation time.", "A null Seebeck coefficient at one doping is where the Fermi level would lie over 0.5 eV beyond the gap, which wasn't calculated.", "The highest power factor is sought among the dopings of 10¹⁷ to 10²¹ per cm³ that give the coefficient the carriers' own sign, and leave the Fermi level within 0.5 eV of the gap. At 300, 600 and 900 K it is still rising at one of those limits. At 300, 600 and 900 K its coefficient is under 100 μV/K in size, so the carriers' own conduction of heat would leave a poor thermoelectric."]}, "run_times": {"this_property": ["r²SCAN single point, 2 runs (10 atoms): 10 s (36 k-points) and 15 s (120 k-points) on 4 vCPUs (AMD EPYC).", "r²SCAN single point with band energies, 2 runs (10 atoms, 72 k-points): 9 s (bands at 47 k-points) and 15 s (bands at 124 k-points) on 16 vCPUs (AMD EPYC).", "r²SCAN single point with band energies (10 atoms, 72 k-points, bands at 11 k-points): 13 s on 4 vCPUs (AMD EPYC).", "r²SCAN+SOC single point with band energies, 5 runs (10 atoms, 60 k-points): from 19 s (bands at 6 k-points) to 72 s (bands at 100 k-points) on 16 vCPUs, summing to 3.5 min.", "Gaussian-process model of a hybrid's correction to the bands, 3 runs: 1 s each on 4 vCPUs (AMD EPYC), summing to 3 s.", "HSE06+SOC single point with band energies, 2 runs (10 atoms, 12 k-points, light settings): 2.5 min (bands at 14 k-points) and 3.4 min (bands at 18 k-points) on 16 vCPUs (Intel Xeon).", "r²SCAN+SOC single point with band energies, 4 runs (10 atoms, 60 k-points): from 76 s (bands at 111 k-points) to 3.9 min (bands at 112 k-points) on 16 vCPUs (Intel Xeon), summing to 8.4 min.", "BoltzTraP2, band interpolation and Boltzmann transport, 3 runs (10 atoms, 7 bands): from 23 s to 44 s (both of those: 662 irreducible k-points) on 4 vCPUs (AMD EPYC), summing to 1.8 min.", "BoltzTraP2, band interpolation and search for valleys (10 atoms, 7 bands, 221 irreducible k-points): 12 s on 4 vCPUs (AMD EPYC).", "Together these used 5.0 vCPU-hours."]}}